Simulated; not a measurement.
{"formula": "ZrCoZn3", "space_group": "P2_1/m", "property": "magnetic ground state among collinear orders", "method": {"name": "r²SCAN", "program": "dft", "known_error": "On metals of V to Ni other than oxides and halides in our tests, it told rightly whether a magnet has a net moment or is an antiferromagnet in 82 of 96, made strong magnets' net moments 14% too large on average, and gave moments to 13 of 22 that have no magnetic order. Its competing phases and elements may have used any of our builds. Put on one zero, their energies agreed within 0.13 meV per atom in nine of ten, but about one magnetic run in fifty ended in another state."}, "notes": ["The moments are spins alone, and a site's is that within a sphere whose radius is about 0.4 of its atom's shortest bond.", "r²SCAN puts the magnetic metals Cr, Fe and Co too low in energy beside many of their compounds, so one that has been made can seem unstable, most of all where that element is among its competing phases.", "Plain r²SCAN's moments in the antiferromagnetic metals that we tested were about right where the measured ones are large, but 1 to 2 μB too high where those are about 2 μB or less. Plain r²SCAN also gives moments, small or large, to many metals that have no magnetic order."], "caution": "Some of these results are doubtful; see the notes after them.", "values": {"magnetic_order": "antiferromagnetic", "kind_of_order_is_decided_in_this_method": true, "net_moment_μB_per_formula_unit": 0.0, "site_moments_μB": {"Co": [1.49, -1.49]}, "list_of_orders": [{"order": "the ground state's order (spins opposed in half of the Co–Co pairs at 3.02 Å, half at 4.48 Å, none at 6.16 Å and all at 6.22 Å)", "energy_meV_per_magnetic_atom": -58}, {"order": "spins opposed in half of the Co–Co pairs at 3.02 Å, half at 4.48 Å, all at 6.16 Å and all at 6.22 Å", "energy_meV_per_magnetic_atom": -55}, {"order": "spins opposed in half of the Co–Co pairs at 3.02 Å, half at 4.48 Å, none at 6.16 Å and none at 6.22 Å", "energy_meV_per_magnetic_atom": -33}, {"order": "spins opposed in all of the Co–Co pairs at 3.02 Å, all at 4.48 Å, none at 6.16 Å and all at 6.22 Å", "energy_meV_per_magnetic_atom": -32}, {"order": "parallel spins", "energy_meV_per_magnetic_atom": 0}]}, "structure": {"cell": {"a": 6.182, "b": 4.032, "c": 6.215, "beta": 101.81}, "sites": [["Zr", "2e", 0.1628, 0.25, 0.2366], ["Co", "2e", 0.8182, 0.25, 0.4632], ["Zn", "2e", 0.1452, 0.25, 0.7644], ["Zn", "2e", 0.4957, 0.25, 0.6382], ["Zn", "2e", 0.6396, 0.25, 0.0579]], "relaxed_in": "r²SCAN", "starting_structure": "a calculated one from the Alexandria database"}, "ground_state": {"method": "r²SCAN", "program": "dft", "energy_above_hull_meV_per_atom": 88}, "notes_on_the_results": {"notes": ["By their coarse meshes of k-points, the list's energies can be several meV off.", "Spins are opposed in half of the Co–Co pairs at 2.98 Å and in all at 4.03 Å. The spins form (011) layers 1.4 to 1.9 Å apart, two up and two down.", "This is the lowest state found from 13 collinear starts. The list's distances and energies, per Co, are from rougher runs with fewer k-points, on the structure relaxed from parallel spins. With the two compared states relaxed and with the full k-points, this state lies 62 meV per Co below parallel spins. The list leaves out further states, from −29 up.", "In its magnetic order, a distortion strains the crystal by up to 0.4% and shifts atoms by up to 0.02 Å, which is averaged out in the structure that is given."]}}